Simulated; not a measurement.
{"pair": "In–La", "atomic_numbers": [49, 57], "series": ["Short-range repulsion between In and another atom", "Short-range repulsion between La and another atom"], "about": "The energy of two neutral atoms as they're pushed together, over that of the separate atoms in the same method. It sets how an ion scatters and slows in plasma etching, sputtering and implantation. Each value is that of the lowest electronic state found with the nuclei at rest. A real collision can be too fast to stay in that state, and can eject electrons, and in a solid the neighbours change the last few eV.", "method": "All-electron calculations in PySCF, spin-unrestricted, with scalar relativity (spin-free X2C), Gaussian nuclei, density fitting and no spin–orbit coupling. The basis is Dyall's uncontracted all-electron triple-zeta one, to which we added even-tempered diffuse functions, and d and f functions in its gaps. It has no counterpoise correction. Of the functionals, r²SCAN is the main one, and only ωB97M-V has a term for dispersion.", "search": "At each distance r²SCAN searched the spins and the numbers of filled σ, π, δ and φ orbitals, in the like double-zeta basis, with real orbitals and the symmetry C2v. It moved one electron at a time, tried the neighbouring distances' configurations and orbitals, and tried opposite spins on the two atoms. The other methods ranked up to twelve of its configurations within 2 eV of its lowest, in that basis. Its own lowest few and each of theirs were then run in the triple-zeta basis, where each method gives its lowest. They all start from r²SCAN's orbitals, so they can miss a state that it puts higher or lacks, as where Hartree–Fock would part the two spins further, or slide into another of the same symmetry. No solution's stability was tested, so one may be a saddle point, and too high. For each free atom, up to eight within 2 eV were run in every method. A d-block atom was also run from every high-spin filling of its s and d orbitals, and of their hybrids. Under about 100 eV, Hartree–Fock then made a like search of its own for the pair, and gives the lower of its two results. MP2 and CCSD(T) weren't run on that search's states.", "correlated_methods": "CCSD(T) is unrestricted MP2 in the triple-zeta basis, plus the difference between CCSD(T) and MP2 in the double-zeta one, without its highest empty orbitals. For the pair it's the lowest over the configurations that are lowest in r²SCAN, ωB97M-V or MP2. A run with an amplitude over 0.6 has broken down, and isn't counted, for the pair or for an atom. CCSD(T) also needs the same Hartree–Fock determinant in both bases. So under 100 eV it isn't given where a jump in the difference between their MP2 correlation energies suggests otherwise, as at about 0.2% of points. MP2 and CCSD(T) correlate the outer 24 of the 106 electrons, and are given only at distances where a gap still lies between those and the rest. In MP2 tests of four heavy pairs that freeze shallow shells, that raised the repulsion by up to 4% at 20 to 110 eV, and by up to 16% at a few eV.", "formulas": "ZBL, Kr–C and Molière aren't calculations of this pair. They're the general screened Coulomb formulas that simulators of sputtering and implantation use, with the last two on Firsov's screening length, as in SDTrimSP's manual (Mutzke et al., report IPP 2019-02).", "numerical_checks": "A sample of 89 pairs was searched again, about twice as widely. Atoms with open d shells are the hardest to search, and there is one such atom in 39 of those pairs, and two in 14. Of the sample's 1845 distances, the second search was over 0.05 eV lower at 5 (at worst by 0.08 eV, for Mg–La at 2.2 Å, or 4% of its energy of 2.11 eV), and the first at 4 (at worst by 0.12 eV, for Br–Zr at 2 Å, or 7.1% of its energy of -1.67 eV). At 24 test geometries of 12 pairs, a much finer grid, exact integrals on the same density, and dropping fewer nearly dependent functions each moved r²SCAN's repulsion by at most 0.004 eV, and at most 0.7%.", "lab_check": "This sort of pair hasn't been checked against measurements, which we have only for pairs of noble gases. Pairs of noble gases missed our check against 26 curves of 14 pairs, which were fitted to the scattering of fast beams between 1954 and 1974, and mostly come from one review (Leonas, Sov. Phys. Usp. 15, 266 (1973)). At the middles of those curves, from 0.4 to 78 eV, r²SCAN's closest approach is off by a mean 5.4% (the mark was 5%, the signed mean is +3.7% and the worst 13%), CCSD(T)'s by 5.4% and the ZBL formula's by 9.7%. In its changes between pairs, of a mean 0.61 Å, r²SCAN is off by 21% (the mark was a third), with the right sign in 219 of the 222 over 0.1 Å.", "doubts": ["CCSD(T) puts the free La atom's configuration that is lowest in r²SCAN 0.4 eV over another. So the two methods' curves end in unlike atoms, and r²SCAN's last few eV are less sure, as are the formulas' errors against them."], "free_atoms_in_r²SCAN": {"In": {"spin": 1, "highest_filled_level_eV": -3.06}, "La": {"spin": 3, "highest_filled_level_eV": -2.94, "spin_in_other_methods": {"LDA": 1, "PBE0": 1, "ωB97M-V": 1, "MP2": 1, "CCSD(T)": 1}}}, "energies_eV": [{"distance_Å": 0.35, "r²SCAN": 9905.4, "LDA": 9879.3, "PBE0": 9900.5, "ωB97M-V": 9905.9, "Hartree–Fock": 9922.1, "ZBL": 10473.8, "Kr–C": 9567.4, "Molière": 10878.3}, {"distance_Å": 0.4, "r²SCAN": 6914.6, "LDA": 6891.2, "PBE0": 6911.6, "ωB97M-V": 6916.2, "Hartree–Fock": 6937.2, "ZBL": 7209.9, "Kr–C": 6533.0, "Molière": 7769.8}, {"distance_Å": 0.45, "r²SCAN": 4952.5, "LDA": 4931.3, "PBE0": 4950.1, "ωB97M-V": 4954.4, "Hartree–Fock": 4976.3, "MP2": 4966.5, "CCSD(T)": 4969.4, "ZBL": 5103.8, "Kr–C": 4581.6, "Molière": 5667.2}, {"distance_Å": 0.5, "r²SCAN": 3637.9, "LDA": 3619.6, "PBE0": 3636.6, "ωB97M-V": 3640.2, "Hartree–Fock": 3662.6, "MP2": 3651.0, "CCSD(T)": 3654.7, "ZBL": 3695.5, "Kr–C": 3284.8, "Molière": 4197.9}, {"distance_Å": 0.6, "r²SCAN": 2007.6, "LDA": 1993.1, "PBE0": 2007.9, "ωB97M-V": 2011.4, "Hartree–Fock": 2032.9, "MP2": 2017.6, "CCSD(T)": 2022.1, "ZBL": 2042.1, "Kr–C": 1779.6, "Molière": 2380.1}, {"distance_Å": 0.7, "r²SCAN": 1184.3, "LDA": 1172.6, "PBE0": 1184.7, "ωB97M-V": 1187.6, "Hartree–Fock": 1207.8, "MP2": 1191.3, "CCSD(T)": 1196.5, "ZBL": 1189.6, "Kr–C": 1016.8, "Molière": 1391.3}, {"distance_Å": 0.8, "r²SCAN": 742.8, "LDA": 733.3, "PBE0": 742.9, "ωB97M-V": 745.4, "Hartree–Fock": 761.4, "MP2": 750.0, "CCSD(T)": 752.7, "ZBL": 720.7, "Kr–C": 603.6, "Molière": 830.9}, {"distance_Å": 0.9, "r²SCAN": 467.4, "LDA": 460.4, "PBE0": 467.6, "ωB97M-V": 469.5, "Hartree–Fock": 480.5, "MP2": 472.8, "CCSD(T)": 474.8, "ZBL": 450.5, "Kr–C": 368.3, "Molière": 504.2}, {"distance_Å": 1.0, "r²SCAN": 296.2, "LDA": 290.7, "PBE0": 296.4, "ωB97M-V": 297.6, "Hartree–Fock": 307.2, "MP2": 299.3, "CCSD(T)": 301.0, "ZBL": 289.0, "Kr–C": 229.4, "Molière": 309.8}, {"distance_Å": 1.1, "r²SCAN": 191.9, "LDA": 187.5, "PBE0": 192.1, "ωB97M-V": 193.0, "Hartree–Fock": 200.6, "MP2": 194.0, "CCSD(T)": 195.5, "ZBL": 189.7, "Kr–C": 145.1, "Molière": 192.3}, {"distance_Å": 1.2, "r²SCAN": 128.1, "LDA": 124.5, "PBE0": 128.4, "ωB97M-V": 129.0, "Hartree–Fock": 135.3, "MP2": 129.5, "CCSD(T)": 130.8, "ZBL": 127.1, "Kr–C": 92.83, "Molière": 120.3}, {"distance_Å": 1.3, "r²SCAN": 87.76, "LDA": 84.75, "PBE0": 88.02, "ωB97M-V": 88.46, "Hartree–Fock": 93.79, "MP2": 88.61, "CCSD(T)": 89.82, "ZBL": 86.76, "Kr–C": 59.94, "Molière": 75.84}, {"distance_Å": 1.4, "r²SCAN": 61.1, "LDA": 58.5, "PBE0": 61.27, "ωB97M-V": 61.59, "Hartree–Fock": 66.19, "MP2": 61.47, "CCSD(T)": 62.6, "ZBL": 60.23, "Kr–C": 38.99, "Molière": 48.08}, {"distance_Å": 1.5, "r²SCAN": 42.7, "LDA": 40.42, "PBE0": 42.77, "ωB97M-V": 43.0, "Hartree–Fock": 47.12, "MP2": 42.77, "CCSD(T)": 43.83, "ZBL": 42.46, "Kr–C": 25.51, "Molière": 30.64}, {"distance_Å": 1.6, "r²SCAN": 29.63, "LDA": 27.59, "PBE0": 29.68, "ωB97M-V": 29.84, "Hartree–Fock": 33.65, "MP2": 29.63, "CCSD(T)": 30.6, "ZBL": 30.35, "Kr–C": 16.77, "Molière": 19.61}, {"distance_Å": 1.8, "r²SCAN": 13.74, "LDA": 12.13, "PBE0": 13.81, "ωB97M-V": 13.91, "Hartree–Fock": 17.21, "MP2": 13.76, "CCSD(T)": 14.56, "ZBL": 16.07, "Kr–C": 7.343, "Molière": 8.126}, {"distance_Å": 2.0, "r²SCAN": 5.838, "LDA": 4.549, "PBE0": 5.902, "ωB97M-V": 5.985, "Hartree–Fock": 8.844, "MP2": 5.81, "CCSD(T)": 6.462, "ZBL": 8.85, "Kr–C": 3.257, "Molière": 3.409}, {"distance_Å": 2.2, "r²SCAN": 1.988, "LDA": 0.925, "PBE0": 2.027, "ωB97M-V": 2.118, "Hartree–Fock": 4.436, "MP2": 1.872, "CCSD(T)": 2.414, "ZBL": 5.019, "Kr–C": 1.459, "Molière": 1.445}, {"distance_Å": 2.4, "r²SCAN": 0.135, "LDA": -0.727, "PBE0": 0.232, "ωB97M-V": 0.355, "Hartree–Fock": 1.803, "MP2": 0.04, "CCSD(T)": 0.482, "ZBL": 2.911, "Kr–C": 0.659, "Molière": 0.617}, {"distance_Å": 2.6, "r²SCAN": -1.011, "LDA": -1.642, "PBE0": -0.941, "ωB97M-V": -0.518, "Hartree–Fock": 0.369, "MP2": -0.899, "CCSD(T)": -0.528, "ZBL": 1.716, "Kr–C": 0.3, "Molière": 0.266}, {"distance_Å": 2.8, "r²SCAN": -1.548, "LDA": -2.07, "PBE0": -1.469, "ωB97M-V": -1.005, "Hartree–Fock": -0.31, "MP2": -1.387, "CCSD(T)": -1.099, "ZBL": 1.025, "Kr–C": 0.137, "Molière": 0.115}], "closest_approach": {"about": "The turning point of a head-on collision with that energy in the centre-of-mass frame, by interpolating each method's energies.", "values": [{"energy_eV": 1, "distance_Å": {"r²SCAN": 2.292, "LDA": 2.194, "PBE0": 2.301, "ωB97M-V": 2.309, "Hartree–Fock": 2.495, "MP2": 2.278, "CCSD(T)": 2.332, "ZBL": 2.81, "Kr–C": 2.295, "Molière": 2.286}, "formulas'_errors_in_%_of_r²SCAN's_distance": {"ZBL": 22.6, "Kr–C": 0.1, "Molière": -0.3}, "of_the_methods_but_Hartree–Fock": {"spread_in_%_of_r²SCAN's_distance": 6.0, "against_ZBL": "all stop the atoms closer together"}}, {"energy_eV": 3, "distance_Å": {"r²SCAN": 2.131, "LDA": 2.068, "PBE0": 2.133, "ωB97M-V": 2.139, "Hartree–Fock": 2.295, "MP2": 2.126, "CCSD(T)": 2.16, "ZBL": 2.389, "Kr–C": 2.02, "Molière": 2.03}, "formulas'_errors_in_%_of_r²SCAN's_distance": {"ZBL": 12.1, "Kr–C": -5.2, "Molière": -4.8}, "of_the_methods_but_Hartree–Fock": {"spread_in_%_of_r²SCAN's_distance": 4.3, "against_ZBL": "all stop the atoms closer together"}}, {"energy_eV": 10, "distance_Å": {"r²SCAN": 1.877, "LDA": 1.843, "PBE0": 1.879, "ωB97M-V": 1.881, "Hartree–Fock": 1.963, "MP2": 1.878, "CCSD(T)": 1.895, "ZBL": 1.958, "Kr–C": 1.725, "Molière": 1.753}, "formulas'_errors_in_%_of_r²SCAN's_distance": {"ZBL": 4.3, "Kr–C": -8.1, "Molière": -6.7}, "of_the_methods_but_Hartree–Fock": {"spread_in_%_of_r²SCAN's_distance": 2.8, "against_ZBL": "all stop the atoms closer together"}}, {"energy_eV": 30, "distance_Å": {"r²SCAN": 1.597, "LDA": 1.578, "PBE0": 1.597, "ωB97M-V": 1.599, "Hartree–Fock": 1.634, "MP2": 1.597, "CCSD(T)": 1.605, "ZBL": 1.604, "Kr–C": 1.462, "Molière": 1.505}, "formulas'_errors_in_%_of_r²SCAN's_distance": {"ZBL": 0.4, "Kr–C": -8.5, "Molière": -5.8}, "of_the_methods_but_Hartree–Fock": {"spread_in_%_of_r²SCAN's_distance": 1.7, "against_ZBL": "they disagree on the sign"}}, {"energy_eV": 100, "distance_Å": {"r²SCAN": 1.265, "LDA": 1.256, "PBE0": 1.266, "ωB97M-V": 1.267, "Hartree–Fock": 1.282, "MP2": 1.268, "CCSD(T)": 1.271, "ZBL": 1.262, "Kr–C": 1.183, "Molière": 1.24}, "formulas'_errors_in_%_of_r²SCAN's_distance": {"ZBL": -0.2, "Kr–C": -6.5, "Molière": -2.0}, "of_the_methods_but_Hartree–Fock": {"spread_in_%_of_r²SCAN's_distance": 1.1, "against_ZBL": "they disagree on the sign"}}, {"energy_eV": 300, "distance_Å": {"r²SCAN": 0.997, "LDA": 0.993, "PBE0": 0.997, "ωB97M-V": 0.998, "Hartree–Fock": 1.005, "MP2": 0.999, "CCSD(T)": 1.001, "ZBL": 0.991, "Kr–C": 0.943, "Molière": 1.007}, "formulas'_errors_in_%_of_r²SCAN's_distance": {"ZBL": -0.6, "Kr–C": -5.4, "Molière": 1.0}, "of_the_methods_but_Hartree–Fock": {"spread_in_%_of_r²SCAN's_distance": 0.8, "against_ZBL": "all stop the atoms farther apart"}}, {"energy_eV": 1000, "distance_Å": {"r²SCAN": 0.735, "LDA": 0.733, "PBE0": 0.735, "ωB97M-V": 0.736, "Hartree–Fock": 0.74, "MP2": 0.737, "CCSD(T)": 0.738, "ZBL": 0.734, "Kr–C": 0.703, "Molière": 0.764}, "formulas'_errors_in_%_of_r²SCAN's_distance": {"ZBL": -0.2, "Kr–C": -4.4, "Molière": 3.8}, "of_the_methods_but_Hartree–Fock": {"spread_in_%_of_r²SCAN's_distance": 0.7, "against_ZBL": "they disagree on the sign"}}, {"energy_eV": 3000, "distance_Å": {"r²SCAN": 0.531, "LDA": 0.531, "PBE0": 0.531, "ωB97M-V": 0.532, "Hartree–Fock": 0.533, "MP2": 0.532, "CCSD(T)": 0.532, "ZBL": 0.534, "Kr–C": 0.514, "Molière": 0.558}, "formulas'_errors_in_%_of_r²SCAN's_distance": {"ZBL": 0.5, "Kr–C": -3.3, "Molière": 5.1}, "of_the_methods_but_Hartree–Fock": {"spread_in_%_of_r²SCAN's_distance": 0.3, "against_ZBL": "all stop the atoms closer together"}}]}, "momentum_transfer_cross_section": {"about": "The classical scattering integral of 1 − cos θ over the impact area, at that energy in the centre-of-mass frame, by our own quadrature. A calculated curve counts only where it's positive, so the pair's attraction is left out. The nuclear stopping is the energy that the moving atom loses to one at rest, integrated over the impact area, and so is that area times half its loss in a head-on collision. It's for the elements' mean masses, and leaves out electronic stopping.", "values": [{"energy_eV": 100, "area_Å²": {"r²SCAN": 5.86, "LDA": 5.77, "PBE0": 5.86, "ωB97M-V": 5.87, "Hartree–Fock": 6.03, "MP2": 5.88, "CCSD(T)": 5.91, "ZBL": 5.77, "Kr–C": 4.99, "Molière": 5.41}, "formulas'_errors_in_%_of_r²SCAN's_area": {"ZBL": -1.6, "Kr–C": -14.8, "Molière": -7.6}, "nuclear_stopping": {"In on La": {"energy_in_the_laboratory_eV": 183, "eV_Å²": {"r²SCAN": 530.0, "ZBL": 522.0}}, "La on In": {"energy_in_the_laboratory_eV": 221, "eV_Å²": {"r²SCAN": 642.0, "ZBL": 631.0}}}}, {"energy_eV": 300, "area_Å²": {"r²SCAN": 3.67, "LDA": 3.63, "PBE0": 3.67, "ωB97M-V": 3.68, "Hartree–Fock": 3.73, "MP2": 3.68, "CCSD(T)": 3.69, "ZBL": 3.62, "Kr–C": 3.26, "Molière": 3.66}, "formulas'_errors_in_%_of_r²SCAN's_area": {"ZBL": -1.2, "Kr–C": -11.2, "Molière": -0.2}, "nuclear_stopping": {"In on La": {"energy_in_the_laboratory_eV": 548, "eV_Å²": {"r²SCAN": 996.0, "ZBL": 984.0}}, "La on In": {"energy_in_the_laboratory_eV": 663, "eV_Å²": {"r²SCAN": 1200.0, "ZBL": 1190.0}}}}, {"energy_eV": 1000, "area_Å²": {"r²SCAN": 2.08, "LDA": 2.07, "PBE0": 2.08, "ωB97M-V": 2.09, "Hartree–Fock": 2.11, "MP2": 2.09, "CCSD(T)": 2.1, "ZBL": 2.05, "Kr–C": 1.88, "Molière": 2.19}, "formulas'_errors_in_%_of_r²SCAN's_area": {"ZBL": -1.7, "Kr–C": -9.9, "Molière": 5.2}, "nuclear_stopping": {"In on La": {"energy_in_the_laboratory_eV": 1827, "eV_Å²": {"r²SCAN": 1880.0, "ZBL": 1850.0}}, "La on In": {"energy_in_the_laboratory_eV": 2210, "eV_Å²": {"r²SCAN": 2280.0, "ZBL": 2240.0}}}}, {"energy_eV": 3000, "area_Å²": {"r²SCAN": 1.12, "LDA": 1.11, "PBE0": 1.12, "ωB97M-V": 1.12, "Hartree–Fock": 1.13, "MP2": 1.12, "CCSD(T)": 1.12, "ZBL": 1.13, "Kr–C": 1.04, "Molière": 1.23}, "formulas'_errors_in_%_of_r²SCAN's_area": {"ZBL": 0.6, "Kr–C": -7.0, "Molière": 10.3}, "nuclear_stopping": {"In on La": {"energy_in_the_laboratory_eV": 5480, "eV_Å²": {"r²SCAN": 3040.0, "ZBL": 3060.0}}, "La on In": {"energy_in_the_laboratory_eV": 6629, "eV_Å²": {"r²SCAN": 3680.0, "ZBL": 3700.0}}}}]}, "electronic_states": {"about": "In r²SCAN. The screening is the energy as a share of the bare nuclei's repulsion. The spin is the excess of electrons with one spin over those with the other, or 2S. Where S² is well over S(S + 1), the determinant mixes several spin states, and its spin needn't be the true ground state's. Other methods' spins are given where their lowest configuration's differs. A dipole is positive if the second atom's end is. The next configuration's energy is over the lowest's, and is given only where one that was run lies within 1 eV. It has to differ in its numbers of σ, π, δ or φ electrons, or of doubly filled orbitals.", "values": [{"distance_Å": 0.35, "screening": 0.0862, "electrons": "38 σ, 44 π, 20 δ, 4 φ", "spin": 0, "S²": 0.0, "highest_filled_level_eV": -2.88, "dipole_D": 7.74, "spin_in_other_methods": {"Hartree–Fock": 2}, "next_configuration_eV": 0.14, "starts_tried": 15}, {"distance_Å": 0.4, "screening": 0.0688, "electrons": "38 σ, 44 π, 20 δ, 4 φ", "spin": 0, "S²": 0.0, "highest_filled_level_eV": -5.0, "dipole_D": 2.33, "starts_tried": 8}, {"distance_Å": 0.45, "screening": 0.0554, "electrons": "38 σ, 44 π, 20 δ, 4 φ", "spin": 0, "S²": 0.0, "highest_filled_level_eV": -7.61, "dipole_D": 0.39, "starts_tried": 8}, {"distance_Å": 0.5, "screening": 0.0452, "electrons": "38 σ, 44 π, 20 δ, 4 φ", "spin": 0, "S²": 0.0, "highest_filled_level_eV": -7.63, "dipole_D": -0.64, "starts_tried": 9}, {"distance_Å": 0.6, "screening": 0.03, "electrons": "39 σ, 45 π, 20 δ, 2 φ", "spin": 2, "S²": 3.01, "highest_filled_level_eV": -4.84, "dipole_D": 0.27, "spin_in_other_methods": {"PBE0": 4, "ωB97M-V": 4, "Hartree–Fock": 6}, "next_configuration_eV": 0.11, "starts_tried": 31}, {"distance_Å": 0.7, "screening": 0.0206, "electrons": "40 σ, 46 π, 20 δ", "spin": 2, "S²": 2.01, "highest_filled_level_eV": -4.6, "dipole_D": 0.9, "next_configuration_eV": 0.79, "starts_tried": 26}, {"distance_Å": 0.8, "screening": 0.0148, "electrons": "42 σ, 46 π, 18 δ", "spin": 4, "S²": 6.01, "highest_filled_level_eV": -3.85, "dipole_D": -1.47, "next_configuration_eV": 0.44, "starts_tried": 30}, {"distance_Å": 0.9, "screening": 0.0105, "electrons": "43 σ, 46 π, 17 δ", "spin": 4, "S²": 6.01, "highest_filled_level_eV": -3.05, "dipole_D": -0.03, "next_configuration_eV": 0.19, "starts_tried": 22}, {"distance_Å": 1.0, "screening": 0.00737, "electrons": "42 σ, 48 π, 16 δ", "spin": 0, "S²": 0.0, "highest_filled_level_eV": -3.17, "dipole_D": 1.66, "spin_in_other_methods": {"Hartree–Fock": 2}, "next_configuration_eV": 0.41, "starts_tried": 18}, {"distance_Å": 1.1, "screening": 0.00525, "electrons": "42 σ, 48 π, 16 δ", "spin": 0, "S²": 0.0, "highest_filled_level_eV": -3.49, "dipole_D": 3.52, "next_configuration_eV": 0.93, "starts_tried": 17}, {"distance_Å": 1.2, "screening": 0.00382, "electrons": "42 σ, 48 π, 16 δ", "spin": 0, "S²": 0.0, "highest_filled_level_eV": -3.64, "dipole_D": 4.96, "next_configuration_eV": 0.86, "starts_tried": 15}, {"distance_Å": 1.3, "screening": 0.00284, "electrons": "42 σ, 48 π, 16 δ", "spin": 0, "S²": 0.0, "highest_filled_level_eV": -3.7, "dipole_D": 6.0, "next_configuration_eV": 0.49, "starts_tried": 15}, {"distance_Å": 1.4, "screening": 0.00213, "electrons": "42 σ, 48 π, 16 δ", "spin": 0, "S²": 0.0, "highest_filled_level_eV": -3.7, "dipole_D": 6.67, "next_configuration_eV": 0.25, "starts_tried": 18}, {"distance_Å": 1.5, "screening": 0.00159, "electrons": "42 σ, 48 π, 16 δ", "spin": 0, "S²": 0.0, "highest_filled_level_eV": -3.65, "dipole_D": 7.07, "next_configuration_eV": 0.24, "starts_tried": 18}, {"distance_Å": 1.6, "screening": 0.00118, "electrons": "42 σ, 48 π, 16 δ", "spin": 0, "S²": 0.0, "highest_filled_level_eV": -3.55, "dipole_D": 7.22, "next_configuration_eV": 0.4, "starts_tried": 15}, {"distance_Å": 1.8, "screening": 0.000615, "electrons": "42 σ, 48 π, 16 δ", "spin": 0, "S²": 0.0, "highest_filled_level_eV": -3.34, "dipole_D": 7.05, "next_configuration_eV": 0.52, "starts_tried": 15}, {"distance_Å": 2.0, "screening": 0.00029, "electrons": "42 σ, 48 π, 16 δ", "spin": 0, "S²": 0.0, "highest_filled_level_eV": -3.14, "dipole_D": 6.81, "next_configuration_eV": 0.39, "starts_tried": 16}, {"distance_Å": 2.2, "screening": 0.000109, "electrons": "42 σ, 48 π, 16 δ", "spin": 0, "S²": 0.0, "highest_filled_level_eV": -2.96, "dipole_D": 6.63, "spin_in_other_methods": {"Hartree–Fock": 2}, "next_configuration_eV": 0.17, "starts_tried": 18}, {"distance_Å": 2.4, "screening": 8.05e-06, "electrons": "43 σ, 47 π, 16 δ", "spin": 2, "S²": 2.03, "highest_filled_level_eV": -3.36, "dipole_D": 2.17, "spin_in_other_methods": {"ωB97M-V": 0, "Hartree–Fock": 4, "MP2": 0, "CCSD(T)": 0}, "next_configuration_eV": 0.09, "starts_tried": 21}, {"distance_Å": 2.6, "screening": -6.53e-05, "electrons": "44 σ, 46 π, 16 δ", "spin": 4, "S²": 6.01, "highest_filled_level_eV": -3.25, "dipole_D": 3.22, "next_configuration_eV": 0.16, "starts_tried": 21}, {"distance_Å": 2.8, "screening": -0.000108, "electrons": "44 σ, 46 π, 16 δ", "spin": 4, "S²": 6.01, "highest_filled_level_eV": -3.2, "dipole_D": 3.6, "next_configuration_eV": 0.18, "starts_tried": 21}]}, "convergence_with_the_basis": [{"distance_Å": 0.5, "r²SCAN_eV": {"double_zeta": 3697.9, "triple_zeta": 3637.9, "quadruple_zeta": 3607.6}, "triple_over_quadruple_in_%": 0.8}, {"distance_Å": 1.0, "r²SCAN_eV": {"double_zeta": 304.1, "triple_zeta": 296.2, "quadruple_zeta": 294.7}, "triple_over_quadruple_in_%": 0.5}, {"distance_Å": 1.6, "r²SCAN_eV": {"double_zeta": 29.95, "triple_zeta": 29.63, "quadruple_zeta": 29.27}, "triple_over_quadruple_in_%": 1.2}, {"distance_Å": 2.2, "r²SCAN_eV": {"double_zeta": 2.0, "triple_zeta": 1.988, "quadruple_zeta": 1.949}, "triple_over_quadruple_in_%": 2.0}], "against_VASP": {"about": "How close VASP's PAW files can come. These are other runs than those above: r²SCAN without spin and with Fermi smearing of 0.3 eV, for the pair and its atoms, so that both codes treat spin and occupations alike. The values are free energies. VASP had its PBE-made files, a cubic box of 11 Å and the stated cutoff. Its error is against PySCF with all electrons, and includes those of its frozen cores, its overlapping spheres, its cutoff and its box, and that of PySCF's basis. The box's reached 3.5% in tests with Cs, at 3 eV. VASP's error is given as a percentage only where the all-electron repulsion is over 3 eV. A null is a run that didn't converge or finish, as VASP's may not where its spheres overlap far.", "values": [{"distance_Å": 1.1, "all_electrons_eV": 192.3, "VASP_eV": {"In and La_s at 400 eV": 54.11, "In_d and La at 400 eV": 141.8, "In_sv_GW and La_GW at 900 eV": 195.4}, "error_in_%": {"In and La_s at 400 eV": -71.9, "In_d and La at 400 eV": -26.3, "In_sv_GW and La_GW at 900 eV": 1.6}}, {"distance_Å": 1.2, "all_electrons_eV": 128.5, "VASP_eV": {"In and La_s at 400 eV": 41.61, "In_d and La at 400 eV": 107.5, "In_sv_GW and La_GW at 900 eV": 133.5}, "error_in_%": {"In and La_s at 400 eV": -67.6, "In_d and La at 400 eV": -16.3, "In_sv_GW and La_GW at 900 eV": 4.0}}, {"distance_Å": 1.3, "all_electrons_eV": 87.98, "VASP_eV": {"In and La_s at 400 eV": 32.84, "In_d and La at 400 eV": 82.93, "In_sv_GW and La_GW at 900 eV": 91.08}, "error_in_%": {"In and La_s at 400 eV": -62.7, "In_d and La at 400 eV": -5.7, "In_sv_GW and La_GW at 900 eV": 3.5}}, {"distance_Å": 1.4, "all_electrons_eV": 61.21, "VASP_eV": {"In and La_s at 400 eV": 26.5, "In_d and La at 400 eV": 62.06, "In_sv_GW and La_GW at 900 eV": 62.38}, "error_in_%": {"In and La_s at 400 eV": -56.7, "In_d and La at 400 eV": 1.4, "In_sv_GW and La_GW at 900 eV": 1.9}}, {"distance_Å": 1.5, "all_electrons_eV": 42.8, "VASP_eV": {"In and La_s at 400 eV": 21.67, "In_d and La at 400 eV": 44.21, "In_sv_GW and La_GW at 900 eV": 42.98}, "error_in_%": {"In and La_s at 400 eV": -49.4, "In_d and La at 400 eV": 3.3, "In_sv_GW and La_GW at 900 eV": 0.4}}, {"distance_Å": 1.6, "all_electrons_eV": 29.82, "VASP_eV": {"In and La_s at 400 eV": 17.72, "In_d and La at 400 eV": 30.52, "In_sv_GW and La_GW at 900 eV": 29.65}, "error_in_%": {"In and La_s at 400 eV": -40.6, "In_d and La at 400 eV": 2.3, "In_sv_GW and La_GW at 900 eV": -0.6}}, {"distance_Å": 1.8, "all_electrons_eV": 14.03, "VASP_eV": {"In and La_s at 400 eV": 11.1, "In_d and La at 400 eV": 13.98, "In_sv_GW and La_GW at 900 eV": 13.84}, "error_in_%": {"In and La_s at 400 eV": -20.9, "In_d and La at 400 eV": -0.3, "In_sv_GW and La_GW at 900 eV": -1.3}}, {"distance_Å": 2.0, "all_electrons_eV": 6.085, "VASP_eV": {"In and La_s at 400 eV": 5.849, "In_d and La at 400 eV": 6.037, "In_sv_GW and La_GW at 900 eV": 6.014}, "error_in_%": {"In and La_s at 400 eV": -3.9, "In_d and La at 400 eV": -0.8, "In_sv_GW and La_GW at 900 eV": -1.2}}, {"distance_Å": 2.2, "all_electrons_eV": 2.111, "VASP_eV": {"In and La_s at 400 eV": 2.314, "In_d and La at 400 eV": 2.127, "In_sv_GW and La_GW at 900 eV": 2.108}}, {"distance_Å": 2.4, "all_electrons_eV": 0.156, "VASP_eV": {"In and La_s at 400 eV": 0.31, "In_d and La at 400 eV": 0.199, "In_sv_GW and La_GW at 900 eV": 0.19}}]}, "run_times": ["a free atom's levels in PySCF, in r²SCAN and then Hartree–Fock, to choose its frozen core, 2 runs (1 atoms): 3 to 38 s each on 16 vCPUs (AMD EPYC).", "all-electron runs of a free atom in PySCF: a search of its configurations in r²SCAN, and then LDA, PBE0, ωB97M-V, Hartree–Fock, MP2 and CCSD(T), 2 runs (1 atoms): 30 to 1,109 s each on 16 vCPUs (AMD EPYC, Intel Xeon).", "all-electron runs of the pair at each distance in PySCF: a search of its configurations in r²SCAN, and then LDA, PBE0, ωB97M-V, Hartree–Fock, MP2 and CCSD(T) (2 atoms): 10,028 s on 32 vCPUs (Intel Xeon).", "a search of the pair's configurations, in all-electron Hartree–Fock in PySCF (2 atoms): 13,020 s on 32 vCPUs (AMD EPYC).", "all-electron runs of a free atom in PySCF, from each high-spin filling of its s and d orbitals: r²SCAN, LDA, PBE0, ωB97M-V, Hartree–Fock, MP2 and CCSD(T) (1 atoms): 570 s on 16 vCPUs (AMD EPYC).", "all-electron r²SCAN single points without spin in PySCF, of the pair and its atoms (2 atoms): 280 s on 16 vCPUs (AMD EPYC)."]}